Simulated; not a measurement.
{"formula": "Mg2Rh3Si", "space_group": "Cmmm", "property": "plasma frequency and Fermi velocity", "method": {"name": "r²SCAN", "program": "The DFT code and BoltzTraP2 26.3.1", "known_error": "In our tests on 28 metals, its plasma frequencies missed the measured ones by 13% in the median and were mostly too high, most of all in the magnets Fe and FeSn, at 1.7 and 2.6 times the measured."}, "notes": ["BoltzTraP2 interpolated the bands from 220 irreducible k-points. The sums over the Fermi surface are at 300 K, without spin–orbit coupling. The plasma frequency is Drude's, unscreened. All electrons are taken to have one mean free path λ, which isn't calculated. Correlations that make electrons heavier are left out."], "structure": {"cell": {"a": 4.242, "b": 12.726, "c": 6.124}, "sites": [["Mg", "2a", 0, 0, 0], ["Mg", "2d", 0, 0, 0.5], ["Mg", "4i", 0, 0.3336, 0], ["Rh", "4l", 0, 0.5, 0.2643], ["Rh", "8n", 0, 0.1733, 0.2741], ["Si", "4j", 0, 0.3409, 0.5]], "relaxed_in": "r²SCAN", "starting_structure": "a calculated one from the Alexandria database"}, "values": {"plasma_frequency_eV": 4.68, "rms_fermi_velocity_1e5_m_per_s": 7.5, "resistivity_times_mean_free_path_1e-16_ohm_m2": 17.8, "lowest_plasma_frequency_eV": 4.32, "highest_plasma_frequency_eV": 4.99, "resistivity_times_mean_free_path_along_best_axis_1e-16_ohm_m2": 16.0, "resistivity_times_mean_free_path_along_worst_axis_1e-16_ohm_m2": 21.0}, "ground_state": {"method": "r²SCAN", "program": "dft", "energy_above_hull_meV_per_atom": 0, "magnetic_order": "none"}, "notes_on_the_results": {"notes": ["The plasma frequency is 4.99 eV along a, 4.70 along c and 4.32 along b, with a root mean square of 4.68. On their own k-mesh, these sums have 0.21 states per eV and atom at the Fermi level.", "The resistivity times λ is 16.0 × 10⁻¹⁶ Ω m² along a, 17.2 along c and 21.0 along b, with a harmonic mean of 17.8."]}, "run_times": {"this_property": ["r²SCAN single point with band energies, 3 runs (12 atoms, 270 k-points): from 12 s (bands at 220 k-points) to 14 s (bands at 88 k-points) on 16 vCPUs (AMD EPYC), summing to 39 s.", "BoltzTraP2, band interpolation and Boltzmann transport, 2 runs (12 atoms, 5 bands): 9 s (88 irreducible k-points) and 9 s (220 irreducible k-points) on 4 vCPUs (AMD EPYC).", "Together these used 12 vCPU-minutes."]}}